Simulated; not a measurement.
{"step": "C2H5* → CH3* + CH2*", "face": "CsCl-type RuSi(110)", "about": "Part of a network of reactions for the thermal atomic layer deposition of RuSi on itself. The slab was cut from the crystal at rev-vdW-DF2's lattice (a = 2.931 Å), and is 6.3 Å thick, with its lowest 50% of atoms held and Ru and Si outermost. In rev-vdW-DF2 it had the lowest surface energy of 8 endings of 5 low-index faces that aren't polar, each in its smallest cell, at chemical potentials midway between those of the film's equilibria with its two neighbouring solids. In rev-vdW-DF2's tests of this slab with Cl, CO and an adatom, a finer k-mesh than the energies' moved an energy of adsorption by up to 0.03 eV (1.5%), a wider cell (where the site was the same) by 0.02 eV (1.1%), and more held layers by 0.04 eV (2.2%), where the percentages are of those energies' mean size. The film is taken to be this form of the crystal, though it may grow in another, or be amorphous.", "method": "Plane-wave PAW DFT in our DFT code. rev-vdW-DF2 made the structures and vibrations, from starts that learned potentials proposed, and r²SCAN+rVV10, optB88-vdW and RPBE are single points on those structures. optB88-vdW is close kin to rev-vdW-DF2, so their agreement shows little, and RPBE has no dispersion, so it binds large fragments too weakly. A star marks what is adsorbed. Each fragment is alone in its cell on a clean face, where a film that grows is crowded and rough. Energies are electronic, with no zero-point energy unless they say so. The slab is Ru32Si32, with its lowest 32 atoms held, in a cell of 0.97 nm² by 22.5 Å, with a dipole correction. Its k-mesh is 2×2 shifted for structures and 3×3 for energies, which are extrapolated from a Gaussian smearing of 0.2 eV. Each energy had a search for lower electronic states. rev-vdW-DF2's also tested for a magnet, and the other methods have spin only where it found one. Wavenumbers are with the slab held still, so by the reduced mass the stretch of a bond to one of its atoms is too low, by up to about half where that atom is much the lighter. Reactants and products are each at their lowest found, and apart, from runs that aren't among those timed here. Atoms count as bonded within 1.22 times the sum of their covalent radii plus 0.1 Å, and hollows of different stacking aren't told apart.", "search": "The learned potential PET-MAD began 18 scans and 40 guesses with the bonds half made, and refined the lowest, which it also tried at 24 other places. Another learned potential climbed from 32 copies of the lowest tops. DFT tried 1 of the lowest paths, and a lower one may exist. Moves between sites and conformers are taken to be faster than the step. One calculator jumped between all these structures, which is the likely cause of any warning on its trajectory's energy.", "known_errors": ["Against 15 barriers of small molecules on Ru, Rh, Ir and NiAl, derived from measurements (three are those of functionals that match molecular beams, one of them RPBE), the mean absolute error was 0.41 eV (46% of the mean size) in rev-vdW-DF2, 0.50 (55%) in r²SCAN+rVV10, 0.35 (39%) in optB88-vdW and 0.16 (18%) in RPBE. On average rev-vdW-DF2 put the 7 from the gas 0.56 eV (77%) too low, the 5 splittings on the surface 0.29 eV (31%) too low and the 3 recombinations 0.28 eV (22%) too high. In rev-vdW-DF2, 29 differences between them of over 0.2 eV (0.87 on average) were 58% off, and 86% had the right sign. So rev-vdW-DF2 missed our pass mark (0.2 eV and 25%, with differences under 50% off and 85% right in sign). RPBE met it. Trends between faces are barely tested. No measured case had a halogen, a precursor or a large ligand, or was on Mo or a silicide.", "A random 162 steps were searched again on PET-MAD alone, about three times as hard and from another seed. In rev-vdW-DF2 its top was over 0.1 eV lower (about 14% of a typical barrier) in 24, and that much higher in 11. Only 10 of the lower ones were converged saddles that lead to the products, and those were at most 0.5 eV lower.", "As a test of the program alone, VASP made r²SCAN+rVV10 single points on the same structures for 1099 steps of smaller fragments without spin. Its barriers differed from our DFT code's by a mean 0.004 eV (0.6% of their mean size), and by at most 0.03."], "outcome": "The top is a saddle that was converged on DFT's forces, with a negative curvature along its mode. DFT relaxations from its two sides gave the structures before and after it. Those could stop at 0.05 eV/Å, so either may be a shelf and no true minimum.", "top_above_the_reactants_eV": {"rev-vdW-DF2": 1.69, "r²SCAN+rVV10": 1.7, "optB88-vdW": 1.94, "RPBE": 2.06, "range": "0.37 eV, 20% of their mean size (0.25 eV without RPBE)"}, "reaction_energy_eV": {"rev-vdW-DF2": 0.66, "r²SCAN+rVV10": 0.6, "optB88-vdW": 0.85, "RPBE": 1.06, "range": "0.46 eV, 58% of their mean size (0.25 eV without RPBE)", "signs": "agree"}, "rates": {"about": "By transition-state theory, at kT/h over the highest in free energy of the top and the two sides, with no tunnelling, diffusion or count of equivalent paths. Where two fragments meet, a constant is per site, and is to be multiplied by both coverages. The adsorbate's atoms vibrate harmonically on a rigid slab, with imaginary modes and those under 50 cm⁻¹ raised to that, which understates the entropy of what is loosely bound.", "°C": [200, 300, 400], "forward": {"rev-vdW-DF2_zero_point_change_to_the_top_eV": -0.11, "rev-vdW-DF2_prefactor_over_the_top_at_300_°C_per_s": "1.5e+12", "log10_rate_constant_per_s": {"rev-vdW-DF2": [-4.7, -1.7, 0.4], "r²SCAN+rVV10": [-4.8, -1.8, 0.4], "optB88-vdW": [-7.3, -3.9, -1.4], "RPBE": [-8.6, -4.9, -2.3], "range": [3.9, 3.2, 2.7], "range_without_RPBE": [2.6, 2.2, 1.8]}}, "backward": {"rev-vdW-DF2_zero_point_change_to_the_top_eV": 0.04, "rev-vdW-DF2_prefactor_over_the_top_at_300_°C_per_s": "1.3e+12", "log10_rate_constant_per_s": {"rev-vdW-DF2": [0.8, 2.8, 4.2], "r²SCAN+rVV10": [0.1, 2.2, 3.7], "optB88-vdW": [0.2, 2.3, 3.7], "RPBE": [1.1, 3.0, 4.4], "range": [1.0, 0.8, 0.7], "range_without_RPBE": [0.7, 0.6, 0.5]}}}, "in_rev-vdW-DF2": {"apart": {"C2H5*": "C to 1 Si", "CH2*": "C to 2 Ru and 1 Si; H to 1 Ru", "CH3*": "C to 1 Ru"}, "along_the_path": {"before": {"eV_against_the_top_on_the_structures_mesh": -1.44, "parting_C1–C4_Å": 1.53, "bonded": "C to 1 Si"}, "top": {"eV_against_the_top_on_the_structures_mesh": 0.0, "parting_C1–C4_Å": 2.0, "bonded": "C to 2 Ru and 1 Si; C to 1 Ru"}, "after": {"eV_against_the_top_on_the_structures_mesh": -0.82, "parting_C1–C4_Å": 2.75, "bonded": "C to 2 Ru and 1 Si; H to 1 Ru; C to 1 Ru"}}, "at_the_top": {"bonds_to_the_slab_Å": {"C1–Si(s)": [1.99], "C1–Ru(s)": [2.17, 2.41], "C4–Ru(s)": [2.35]}, "own_bonds_Å": {"C1–H2": 1.1, "C1–H3": 1.13, "C4–H5": 1.09, "C4–H6": 1.1, "C4–H7": 1.09}, "bader_charge_e": -0.69, "bader_charges_e": {"C1": -0.76, "H2": 0.08, "H3": 0.03, "C4": -0.14, "H5": 0.03, "H6": 0.04, "H7": 0.03}, "work_function_eV": {"clean": 5.14, "with_it": 4.54}, "d_band_centre_of_the_bonded_atoms_when_clean_eV": -1.33, "largest_move_of_a_slab_atom_Å": 0.21, "wavenumbers_cm-1": "536i 107 181 213 294 327 466 577 727 836 896 1017 1184 1357 1389 1403 2597 2929 2971 3013 3077", "structure_Å": "C1 0.00 0.00 1.44; H2 -0.61 0.47 2.22; H3 0.04 -1.08 1.78; C4 1.61 0.72 2.38; H5 1.65 -0.16 3.03; H6 2.65 1.04 2.18; H7 1.08 1.56 2.84; Si(s) -1.15 0.66 -0.05; Ru(s) 1.57 0.52 0.03; Ru(s) -0.11 -1.82 -0.13"}}, "run_times": ["a search for a fragment's poses with the learned potential PET-MAD (71 atoms): 113 s on 16 vCPUs (AMD EPYC).", "a search for a step's saddles with the learned potential PET-MAD (71 atoms): 812 s on 16 vCPUs (AMD EPYC).", "rev-vdW-DF2 search for a saddle and its ends in our DFT code, with the learned potential PET-MAD choosing the steps (71 atoms): 325 s on 16 vCPUs (Intel Xeon).", "rev-vdW-DF2 relaxation of a slab in our DFT code (64 atoms): 22 s on 16 vCPUs (AMD EPYC).", "rev-vdW-DF2 single point on a slab in our DFT code, with a search for lower electronic states, 3 runs (64 to 71 atoms): 13 to 480 s each on 16 vCPUs (AMD EPYC, Intel Xeon).", "r²SCAN+rVV10 single point on a slab in our DFT code, with a search for lower electronic states, 2 runs (64 to 71 atoms): 57 to 65 s each on 16 vCPUs (AMD EPYC).", "optB88-vdW single point on a slab in our DFT code, with a search for lower electronic states, 2 runs (64 to 71 atoms): 25 to 29 s each on 16 vCPUs (AMD EPYC).", "RPBE single point on a slab in our DFT code, with a search for lower electronic states, 2 runs (64 to 71 atoms): 15 to 21 s each on 16 vCPUs (AMD EPYC).", "searches for saddles and their ends with a learned potential, and not DFT (71 atoms): 17 s on one shared H100.", "rev-vdW-DF2 force constants of an adsorbate by finite differences in our DFT code, 2 runs (71 atoms): 198 to 423 s each on 16 vCPUs (AMD EPYC, Intel Xeon)."]}